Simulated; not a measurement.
{"formula": "Na2SnBr5", "space_group": "Cmcm", "property": "plasma frequency and Fermi velocity", "method": {"name": "r²SCAN+rVV10", "program": "The DFT code and BoltzTraP2 26.3.1", "known_error": "In our tests on 28 metals, its plasma frequencies missed the measured ones by 13% in the median and were mostly too high, most of all in the magnets Fe and FeSn, at 1.7 and 2.6 times the measured."}, "notes": ["BoltzTraP2 interpolated the bands from 487 irreducible k-points. The sums over the Fermi surface are at 300 K, without spin–orbit coupling. The plasma frequency is Drude's, unscreened. All electrons are taken to have one mean free path λ, which isn't calculated. Correlations that make electrons heavier are left out."], "caution": "The crystal's structure or ground state is in some doubt; see the notes after the results.", "structure": {"cell": {"a": 5.638, "b": 13.753, "c": 13.652}, "sites": [["Na", "8f", 0, 0.1631, 0.0643], ["Sn", "4c", 0, 0.813, 0.25], ["Br", "4c", 0, 0.2912, 0.25], ["Br", "8f", 0, 0.0499, 0.6134], ["Br", "8f", 0, 0.3236, 0.5926]], "relaxed_in": "r²SCAN+rVV10", "starting_structure": "a calculated one from the Alexandria database"}, "values": {"plasma_frequency_eV": 1.52, "rms_fermi_velocity_1e5_m_per_s": 3.45, "resistivity_times_mean_free_path_1e-16_ohm_m2": 79.8, "lowest_plasma_frequency_eV": 0.34, "highest_plasma_frequency_eV": 2.36, "resistivity_times_mean_free_path_along_best_axis_1e-16_ohm_m2": 34.6, "resistivity_times_mean_free_path_along_worst_axis_1e-16_ohm_m2": 775}, "ground_state": {"method": "r²SCAN+rVV10", "program": "dft", "energy_above_hull_meV_per_atom": 94, "magnetic_order": "none"}, "notes_on_the_results": {"notes": ["The plasma frequency is 2.36 eV along a, 1.13 along c and 0.34 along b, with a root mean square of 1.52. On their own k-mesh, these sums have 0.25 states per eV and atom at the Fermi level.", "The resistivity times λ is 34.6 × 10⁻¹⁶ Ω m² along a, 135 along c and 775 along b, with a harmonic mean of 79.8.", "The remaining notes are on the crystal's structure and ground state.", "In our runs, under 1% of the halogen-rich crystals that began from a measured structure were metals without moments. So the real crystal may distort, split its valences or take moments, and have a gap, though HSE06 seldom opened one in such a metal's own structure."]}, "run_times": {"this_property": ["r²SCAN+rVV10 single point with band energies, 7 runs (16 atoms, 80 k-points): from 11 s (bands at 40 k-points) to 52 s (bands at 320 k-points) on 16 vCPUs (Intel Xeon), summing to 4.2 min.", "BoltzTraP2, band interpolation and Boltzmann transport, 4 runs (16 atoms, 2 bands): from 2 s (40 irreducible k-points) to 3 s (487 irreducible k-points) on 4 vCPUs (Intel Xeon), summing to 9 s.", "Together these used 68 vCPU-minutes."]}}